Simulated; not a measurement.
{"formula": "BaMg6Sn6", "space_group": "Immm", "property": "optical response and colour of a metal", "method": {"name": "r²SCAN", "program": "dft", "known_error": "In our tests on 21 metals, its reflectance near 633 nm missed the measured one by 4 percentage points in the median, but by 19 to 28 in copper, TiN and AuAl₂, and in an earlier test by 38 in VN."}, "notes": ["The spectrum is that of independent particles, without local fields or spin–orbit coupling. The free electrons' damping isn't calculated, but taken as 0.1 eV. The transitions between bands are smeared by 0.1 eV, and their lifetimes, which would smooth peaks and dips, are left out.", "A reflectance is a flat surface's at normal incidence, and the colour is that of its mirror reflection in daylight. They and ε are means over polarisations. The film is free-standing and has that mean ε, and the sunlight is AM1.5G. The sphere is far smaller than the wavelength, and a value for a range is a mean over photon energy. The dip is the lowest clear local minimum from 390 to 750 nm, and its place is only rough.", "The lowest plasmon is taken as the first energy at which ε₁ rises through zero with an ε₂ under 2, or under 5 if that zero is sharp. The strongest peak of energy loss can lie far higher. Over 8 eV ε₁ often grazes zero, so the plasmon can be many eV wide, and another zero could have counted. Its energy hasn't been tested against measurement.", "The remaining notes are on the crystal's structure and ground state.", "r²SCAN puts grey tin, the reference for Sn, about 0.1 eV per atom too far below white tin, the metal (against the real difference in Mehl et al., arXiv:2010.07168). So a metal's formation energy can be about 0.1 eV too high for each Sn atom, as our fit to measured intermetallics also finds, with a wide scatter. That changes its energy above the hull only where elemental Sn is a competing phase."], "structure": {"cell": {"a": 6.268, "b": 9.557, "c": 11.165}, "sites": [["Ba", "2a", 0, 0, 0], ["Mg", "4h", 0, 0.2285, 0.5], ["Mg", "8k", 0.25, 0.25, 0.25], ["Sn", "4g", 0, 0.3501, 0], ["Sn", "4i", 0, 0, 0.3178], ["Sn", "4j", 0.5, 0, 0.1571]], "relaxed_in": "r²SCAN", "starting_structure": "a calculated one from the Alexandria database"}, "values": {"unscreened_plasma_energy_of_free_electrons_eV": 3.97, "least_unscreened_plasma_energy_over_polarisations_eV": 2.89, "polarisation_of_plasmon_and_onset": "along a", "lowest_plasmon_eV": 12.25, "interband_onset_eV": null, "reflectance_percent": {"450 nm": 69, "550 nm": 67, "633 nm": 63, "650 nm": 63}, "permittivity_at_633_nm": {"ε1": -2.3, "ε2": 32}, "dip_in_reflectance": {"wavelength_nm": 400, "reflectance_percent": 64}, "interband_ε2": {"0.5 eV": 80, "0.75 eV": 47, "1 eV": 31, "1.25 eV": 30, "1.5 eV": 30, "2 eV": 32, "3 eV": 15, "5 eV": 3.4}, "plasmonic_quality_−ε1/ε2_at_633_nm": 0.07, "colour_CIELAB": {"L*": 85, "a*": -2, "b*": -2, "C*": 2}, "sunlight_absorbed_by_an_opaque_piece_percent": 34, "daylight_through_a_10_nm_film_percent": 13, "width_of_hyperbolic_range_eV": 0.0, "absorption_of_a_small_sphere_in_water_um2_per_um3": {"400 to 700 nm": 11, "700 to 1350 nm": 3.8}, "mean_interband_ε2_from_800_to_2500_nm": 39}, "ground_state": {"method": "r²SCAN", "program": "dft", "energy_above_hull_meV_per_atom": 138, "magnetic_order": "none"}, "notes_on_the_results": {"notes": ["The free electrons' plasma energy is 3.97 eV (4.7 along a, 2.9 along b and 4.1 along c). The plasmon is given for light polarised along a, where the crystal conducts best. With the transitions between bands, the lowest plasmon lies at 12.25 eV, where that polarisation's ε₁ rises through zero and ε₂, with the free electrons' part, is 0.29.", "For light polarised along a, the ε₂ of the transitions between bands is already over 1 at 0.3 eV, the lowest energy that is looked at, so no onset is given. A clear window, in which it stays under 1 just above the plasmon, is looked for only where the plasmon lies under 5 eV.", "At 633 nm, by axis, ε is −6.3 + 27i along a, 7.0 + 45i along b and −7.5 + 25i along c.", "The absorption of a small sphere of it in water has no strong, clear peak between 0.5 and 5 eV, but rises to 113 μm² per μm³ by 5 eV. The sphere's plasmon needs ε₁ near −3.5 and a small ε₂.", "From 0.60 eV to 2.16 eV, ε₁ is negative for one polarisation and positive for another. But to count as hyperbolic it has to be larger in size than ε₂ in both, and no such range is 0.05 eV wide. Within that stretch it comes nearest at 1.04 eV, where ε is −24 + 37i along a, 15 + 23i along b and −15 + 37i along c."]}, "run_times": {"this_property": ["r²SCAN single point with independent-particle optics (13 atoms, 180 k-points, 90-point k-mesh for the optics, 175 bands, k·p interpolation between the k-points): 3.5 min on 4 vCPUs (Intel Xeon)."]}}